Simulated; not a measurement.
{"formula": "CaP2O6", "space_group": "Cc", "property": "point defect", "of": {"defect": "S on O's site", "site": ["O", "4a", 0.3172, 0.4007, 0.3732]}, "method": {"name": "r²SCAN supercell at one k-point, searched from several starting structures in PBEsol, relaxed in VASP, given its energies by single points in our DFT code, corrected for its size, and set against HSE06's band edges", "program": "VASP 6.6.1 for the supercells' structures, with our DFT code for their energies, our DFT code for the band edges and the permittivity, and pydefect 0.10.1 for the correction", "known_error": "This sort of defect wasn't checked systematically, but donors' levels deeper than 0.1 eV were 0.4 eV from measured ones on average, and anion vacancies' 0.6 eV; formation energies were 0.5 eV off for Schottky and Frenkel pairs, nearly all in halides, and a like calculation of neutral oxygen vacancies was 0.8 eV off. All those tests but the oxygen vacancies' had VASP's energies for the supercells, and not our DFT code's. The cells weren't relaxed again in our DFT code, which would usually change the energies only slightly. A capture's relaxation and emission peak are more sensitive to that."}, "notes": ["Charges from +2 to −2 were calculated, in a supercell of 144 atoms whose images lie 13.5 Å apart. There, at one mean-value k-point, away from Γ, VASP relaxed 19 defect structures with PBEsol, and then, with r²SCAN, the best at each charge that the defect held. A relaxation stops, often at its first step in the second functional, once it is predicted to gain under 4 meV more in the first or 8 meV in the second, and that gain is counted. One that runs out of steps may have up to 50 meV left. The size correction (after Kumagai and Oba) uses a static permittivity of 5.8 to 13.6 by axis. Of three sites it is on the one that is lowest at a charge of 0, by 0.20 and 0.79 eV in PBEsol. Its other charges were started only there, and on another site its levels may differ. Of the 24 sites that O has, only three were calculated.", "The remaining notes are on the crystal's structure and ground state.", "A real form can lie above another if it is made at high pressure or temperature. DFT can also misrank two forms, as r²SCAN puts rutile above anatase, and hcp Co above bcc.", "The gap in r²SCAN is typically 20 to 30% too narrow, by our tests."], "caution": "Some of these results are doubtful; see the notes after them.", "structure": {"cell": {"a": 13.694, "b": 20.015, "c": 6.757, "beta": 94.62}, "sites": [["Ca", "4a", 0, 0.0526, 0], ["Ca", "4a", -0.0005, 0.432, 0.508], ["Ca", "4a", 0.2429, 0.3096, 0.5157], ["Ca", "4a", 0.2569, 0.1919, 0.9923], ["P", "4a", 0.0733, 0.2939, 0.1738], ["P", "4a", 0.0854, 0.1681, 0.6642], ["P", "4a", 0.1696, 0.0703, 0.3736], ["P", "4a", 0.1854, 0.4452, 0.8353], ["P", "4a", 0.3173, 0.445, 0.1964], ["P", "4a", 0.3497, 0.0674, 0.6288], ["P", "4a", 0.4196, 0.1774, 0.3646], ["P", "4a", 0.4368, 0.3131, 0.8367], ["O", "4a", 0.0163, 0.2299, 0.2362], ["O", "4a", 0.0295, 0.3059, 0.951], ["O", "4a", 0.0558, 0.3516, 0.3047], ["O", "4a", 0.0768, 0.146, 0.873], ["O", "4a", 0.1029, 0.0159, 0.2922], ["O", "4a", 0.109, 0.4895, 0.9065], ["O", "4a", 0.1126, 0.1048, 0.5414], ["O", "4a", 0.1565, 0.2236, 0.6451], ["O", "4a", 0.1522, 0.3902, 0.6963], ["O", "4a", 0.1785, 0.2745, 0.1696], ["O", "4a", 0.2069, 0.1196, 0.2351], ["O", "4a", 0.2505, 0.4124, 0.0183], ["O", "4a", 0.2586, 0.0347, 0.502], ["O", "4a", 0.2658, 0.4856, 0.7288], ["O", "4a", 0.3183, 0.1124, 0.7867], ["O", "4a", 0.3172, 0.4007, 0.3732], ["O", "4a", 0.3396, 0.2787, 0.8297], ["O", "4a", 0.3515, 0.2301, 0.4209], ["O", "4a", 0.4037, 0.1073, 0.4674], ["O", "4a", 0.4174, 0.0121, 0.6981], ["O", "4a", 0.4175, 0.4629, 0.1406], ["O", "4a", 0.4217, 0.1623, 0.1483], ["O", "4a", 0.4393, 0.3802, 0.745], ["O", "4a", 0.4789, 0.3134, 0.0656]], "relaxed_in": "r²SCAN", "starting_structure": "a measured one from the Crystallography Open Database"}, "values": {"host_band_gap_eV": 7.69, "stable_charges": [2, 1, 0], "further_charges_may_be_stable": true, "transition_levels": [{"charges": "+2/+1", "above_valence_band_eV": 1.33, "below_conduction_band_eV": 6.37}, {"charges": "+1/0", "above_valence_band_eV": 1.48, "below_conduction_band_eV": 6.21}], "formation_energy_with_fermi_level_at_valence_band_top_eV": {"+2": null, "+1": -0.42, "0": 1.06}, "formation_energy_with_fermi_level_in_mid_gap_eV": 1.06, "growth_for_these_energies": {"favours_the_defect": "most", "chemical_potentials_from_elements_at_0_K_eV": {"S": -0.03, "O": -2.79}, "in_equilibrium_with": ["solid Ca₄P₆O₁₉ from the Materials Project", "solid Ca₂P₆O₁₇ from the Materials Project", "solid P₄S₁₀ from the Materials Project"]}, "unpaired_electrons": {"+2": null, "+1": 1, "0": 0}, "capture_of_a_carrier": {"charge_before": 1, "captures": "electron", "zero_phonon_line_eV": 6.21, "relaxation_energy_eV": 1.19, "mean_phonon_energy_meV": 82, "huang_rhys_factor": null, "classical_barrier_to_nonradiative_capture_eV": 5.31, "emission_peak_if_radiative_eV": 5.02, "emission_width_at_300_K_eV": 0.77}}, "ground_state": {"method": "r²SCAN", "program": "our DFT code", "energy_above_hull_meV_per_atom": 18, "magnetic_order": "none"}, "notes_on_the_results": {"notes": ["Aligned by the mean electrostatic potential, HSE06's valence-band top lies 0.84 eV below r²SCAN's, and its conduction-band bottom 0.35 eV above r²SCAN's, whose gap is 6.50 eV with the supercell's settings. Unless it is said below, a deep level stays put while those edges move, so its depth changes by that edge's shift.", "The formation energies and levels are from single points in our DFT code with r²SCAN, at the same k-point, on the structures that VASP relaxed: the perfect cell's and the defect's at charges of +2, +1, 0, −1 and −2. The elements' energies are our DFT code's too, as the chemical potentials are. The structures, the spins, the orbitals that decide which states count and the relaxation that follows a capture are VASP's. So are r²SCAN's own gap and band edges above, and the energy by which the perfect crystal traps a carrier, which therefore compares only roughly with the energies here.", "At a charge of 0, it has 1 P at 1.92 Å and 2 Ca at 2.67 to 2.75 Å, where O had 1 P at 1.49 Å and 2 Ca at 2.33 to 2.74 Å, and lies 0.4 Å off the site. At a charge of +1, with one unpaired electron and 70% of the atoms' spin on one S, it has 1 P at 2.03 Å and 2 Ca at 2.78 to 2.84 Å, where O had 1 P at 1.49 Å and 2 Ca at 2.33 to 2.74 Å, and lies 0.7 Å off the site. At a charge of +2, it has 1 O at 1.67 Å, where O had 1 P at 1.49 Å (of which 1 P is now 2.07 Å away), and lies 0.9 Å off the site, and 3 O atoms have moved 0.9 to 1.2 Å off their sites. At a charge of −2, it has 1 P at 2.03 Å and 2 Ca at 2.53 to 2.68 Å, where O had 1 P at 1.49 Å and 2 Ca at 2.33 to 2.74 Å, and lies 0.4 Å off the site, and 2 O atoms have moved 0.8 to 1.1 Å off their sites.", "These energies put the crystal 2 meV per atom above its competing phases of other formulas, which is within the functional's error, so it is taken as level with them, which narrows the chemical potentials' range or fixes them.", "At a charge of +1 the defect can capture an electron from the conduction-band bottom, which frees 6.21 eV. The atoms then move, by 4.2 amu^½ Å in mass-weighted distance, and give 1.19 eV to phonons, so the emission peaks at 5.02 eV. Of that relaxation, 0.43 eV is the correction for the cell's size, mostly for the ions' polarisation beyond it. The motion and its forces are only those within the cell. By the forces that set off that motion, the phonons' mean energy is 82 meV, and so the Huang–Rhys factor is 15. That makes the band 0.73 eV wide at half its height in the cold, and 0.77 eV at 300 K. The two states' parabolas cross 5.3 eV up, which is the classical barrier to capture without light. Any error in HSE06's gap passes into these energies. Stiff modes rule the phonons' mean energy, and far softer ones the atoms' motion, so that Huang–Rhys factor can't be trusted. The electron is taken from its band's edge, though by this method it first traps itself in this crystal, by 1.93 eV, which would lower the zero-phonon line by as much. In our tests in GaN, this method's emission peaks were 0.15 to 0.9 eV too low.", "At a charge of +2 at least one starting structure didn't settle, or rearranged the whole cell, and is left out.", "At a charge of −2, but for the move of the conduction-band bottom to HSE06's, electrons are bound hardly more deeply than in the perfect crystal, if at all, and may lie on the host. So that charge isn't counted. Whether a charge more negative than 0 is stable isn't known, since that turns on an energy that this method can't give.", "These numbers aren't settled, and are only for information. With the Fermi level at the valence-band top, the formation energy came out at 7.79 eV at a charge of −1 and 12.93 eV at −2. Counted from the valence-band top, the runs put the level (0/−2) at 5.93 eV.", "O₂ is taken as no richer than at 1000 K and 1 bar, and all else is at 0 K. With the Fermi level near enough to the valence-band top its energy is below zero, so it would form until it had pushed the Fermi level back. The supercell's shape and volume were held, and the strain around this S reaches its images, so the formation energies may be too high or too low.", "The charge +1 is stable by only 0.08 eV, which is within this method's error, so it may not be stable at all. An electron that might trap itself beside it wasn't sought. Only the nearest neighbours are listed, so longer bonds may be left out. HSE06 often makes so wide a gap too narrow, by a few tenths of an eV or, in the widest, by over 2 eV, so levels may lie further from one edge or both than is given, and one just inside the true gap may be missed. The edges' error also passes into the formation energies of charged states, and of those with a shallow or localised carrier.", "With two or more holes, this defect may have a lower structure than the search found, since the atoms around it can then bond or move in more ways than were tried. So the values that this is likeliest to change aren't given, and the others are for the structures that were found.", "The remaining notes are on the crystal's structure and ground state.", "The crystal lies 18 meV per atom above another structure of this formula, a measured one (COD 4000621) in space group Cc too but with its atoms arranged differently."]}, "run_times": {"this_property": ["Our DFT code, r²SCAN single point (72 atoms, 12 k-points): 14 s on 16 vCPUs (AMD EPYC).", "Our DFT code, HSE06 single point with band energies (72 atoms, 6 k-points, bands at 1 k-point): 6.5 min on 32 vCPUs (AMD EPYC).", "Our DFT code, r²SCAN single point with band energies (72 atoms, 24 k-points, bands at 4 k-points): 42 s on 16 vCPUs (AMD EPYC).", "Our DFT code, r²SCAN DFPT Γ-point phonons, permittivity and Born charges with their ground state (72 atoms, 12 k-points, further k-points of its own for the field's response): 9.6 min on 16 vCPUs (AMD EPYC).", "pydefect, finite-size charge corrections, 19 runs: 2 to 3 s each on 4 vCPUs, summing to 49 s.", "Our DFT code, r²SCAN single point, 6 runs (144 atoms, 1 k-point): from 72 s (charged cell) to 3.5 min (spin-polarised, charged cell) on 4 vCPUs (Intel Xeon), summing to 12 min.", "Its runs, timed or not, include those on the perfect crystal, and any on an element, but not those behind its hull of competing phases."]}}